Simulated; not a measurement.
{"material": "amorphous SiO₂", "defect": "V in place of Si", "method": "These results are calculated by density functional theory, in the hybrid HSE06 unless a key names another functional. The film is modelled by 6 periodic cells, with no surface, which were chosen from 12 for a low energy, a wide gap and few dangling bonds. First the learned potential PET-MAD-S 1.6 quenched them from the melt at about 80 K/ps, with springs to keep hot anions from pairing. r²SCAN then aged each by keeping whichever of over 100 local disturbances lowered it, and r²SCAN+rVV10 relaxed it to zero stress. Plain r²SCAN then relaxed its atoms once more. Each site is a random Si atom of a cell. The film only relaxes about the defect, and isn't melted or annealed with it, so an impurity that was there during growth may be bonded otherwise. Our plane-wave PAW DFT code relaxed each charge at fixed volume and spin, first in r²SCAN (500 eV) from distorted starts and from the neighbouring charges' structures, and then in HSE06 (450 eV) from the best of those, at the k-point (¼, ¼, ¼), with Γ too for the band edges. Spin–orbit coupling and zero-point motion are left out. Charged cells have Kumagai and Oba's correction, and vertical levels that of Gake et al., both in our own code, with the film's dielectric constants from perturbation theory in r²SCAN, at Γ in one to three of its cells.", "known_error": "In our tests, mostly on vacancies, H and main-group guests in oxides and nitrides, a site's thermodynamic level in HSE06 moved by 0.05 eV in VASP at the same structures (root mean square), by 0.2 in a cell four times as large, and by 0.2 with 60% more starts, which moved a mean of six sites by 0.1. Most hardly moved, and a few by 1 eV or more. Those starts moved HSE06's vertical levels by 0.4 eV, and formation energies in both HSE06 and r²SCAN by 0.2, apart from two sites in Si₃N₄. Where we compared them, HSE06's gaps of such cells lay from about 1.5 eV under measured ones (SiO₂ and AlN) to about 1 over (Nb₂O₅), so whether a level near an edge is in a real film's gap isn't settled.", "check_against_measurements": "In HSE06, eleven vertical levels in amorphous oxides were 0.9 eV from measured absorption, photoemission and detrapping energies (root mean square), which misses our bar of 0.6, though an absorption also has the attraction that these leave out. The error in a change was 1.2 eV, against 2.1 for predicting none. HSE06's thermodynamic levels in two silicate glasses failed against redox potentials in melts: under 80% of pairs were in order, and changes were worse than predicting none. A melt compensates each charge and these cells don't, and the errors follow the defect's charge, by about 1 eV for each unit.", "warnings": ["Some of these results are doubtful; see the notes after them."], "definitions": "A level is the Fermi level at which two relaxed charges are equal in energy, whatever barrier lies between them. A vertical level keeps the atoms of its first charge, and has no attraction between electron and hole. Each method's edges are its own highest filled and lowest empty levels of the same cell with nothing added. They can be tail states, and they and the film's own traps can lie on the miscoordinated atoms that a fast quench leaves. U is the level at which a charge gains an electron less that at which it loses one. It is given only at sites where every carrier is on or beside the defect, and the spin on the V changes in both steps with no bond between anions made or broken, so its mean needn't be the difference of the mean levels. A carrier counts as spread if under about half of it lies in a sphere of 15 atoms' volume. So small a cell can't hold a shallow, hydrogen-like state. A state with no unpaired electron is spin-restricted. Each method has its own state of each charge, which is the lowest that it found, except that one with a spread carrier has to be 0.7 eV lower to count, and one with a carrier trapped elsewhere 0.5 eV. Charges that weren't tried can be lower, as the film itself can trap further carriers. A bond is any contact within 0.45 Å of the covalent radii's sum that no third atom bridges at over 80°. Formation energies have the Fermi level at the method's own valence edge, and exchange atoms with bcc V and Si. They leave out what the glass itself gained, where undoing the defect shows a gain. If the V held all the change, its formal valence would be the charge plus 4. An atom's spin or share is that in its Voronoi cell.", "charges_tried": ["+1", "0", "−1", "−2"], "site": "2 of 6", "place_angstrom": [5.88, 2.74, 10.65], "bonds_of_the_Si_that_was_there_in_r2scan": "O at 1.60, O at 1.62, O at 1.63, O at 1.64 Å", "the_host_cells_atoms_by_number_of_bonds_in_r2scan": {"O": {"2": 72}, "Si": {"4": 36}}, "structure_before_relaxing_made_from_the_r2scan_host": {"lattice_angstrom": [[11.727, 0.015, -0.007], [0.015, 11.403, 0.171], [-0.007, 0.171, 11.573]], "positions_angstrom": {"O1": [3.82, 2.45, 1.67], "O2": [4.86, 1.62, 11.24], "O3": [5.85, 9.45, 1.54], "O4": [7.17, 10.68, 3.38], "O5": [0.85, 3.22, 7.81], "O6": [8.36, 8.76, 2.03], "O7": [6.43, 3.31, 5.99], "O8": [9.11, 4.17, 11.43], "O9": [11.18, 3.27, 10.03], "O10": [3.22, 9.47, 1.35], "O11": [8.32, 3.77, 4.19], "O12": [1.16, 5.36, 11.24], "O13": [7.91, 1.78, 7.53], "O14": [8.79, 6.46, 0.84], "O15": [11.63, 5.28, 2.88], "O16": [5.78, 6.83, 11.23], "O17": [3.09, 5.37, 9.44], "O18": [7.32, 2.04, 10.7], "O19": [3.64, 5.29, 0.4], "O20": [8.17, 5.28, 6.36], "O21": [9.35, 11.15, 6.89], "O22": [2.46, 0.52, 0.26], "O23": [4.16, 6.84, 4.23], "O24": [1.59, 3.27, 2.78], "O25": [9.71, 1.6, 11.51], "O26": [4.35, 0.02, 2.32], "O27": [10.11, 4.2, 7.78], "O28": [1.82, 3.36, 5.32], "O29": [9.74, 2.1, 5.67], "O30": [3.39, 2.97, 7.4], "O31": [10.5, 1.63, 8.13], "O32": [2.71, 7.66, 7.98], "O33": [7.91, 6.12, 9.99], "O34": [2.26, 5.29, 6.94], "O35": [10.15, 9.5, 11.03], "O36": [11.37, 3.28, 1.02], "O37": [10.45, 6.17, 10.46], "O38": [9.48, 6.71, 3.33], "O39": [6.07, 1.78, 3.05], "O40": [0.41, 8.67, 6.94], "O41": [2.91, 10.07, 10.35], "O42": [8.49, 11.21, 10.05], "O43": [2.39, 10.21, 7.74], "O44": [5.48, 5.63, 2.1], "O45": [10.49, 5.0, 5.21], "O46": [3.56, 0.79, 8.89], "O47": [9.61, 8.83, 5.98], "O48": [8.69, 1.38, 3.32], "O49": [3.83, 4.37, 3.79], "O50": [10.86, 8.05, 1.54], "O51": [5.88, 4.16, 11.47], "O52": [2.65, 8.63, 5.55], "O53": [0.72, 6.24, 8.84], "O54": [0.58, 7.9, 10.9], "O55": [0.8, 9.96, 0.5], "O56": [4.88, 9.89, 8.46], "O57": [7.2, 9.56, 7.13], "O58": [11.51, 7.32, 4.8], "O59": [6.25, 5.4, 4.52], "O60": [7.83, 11.16, 0.94], "O61": [7.63, 8.71, 10.56], "O62": [7.03, 0.81, 5.27], "O63": [10.34, 6.71, 7.13], "O64": [10.8, 2.86, 3.47], "O65": [5.33, 1.24, 7.14], "O66": [3.54, 1.84, 4.09], "O67": [5.32, 2.93, 9.14], "O68": [4.46, 9.29, 3.81], "O69": [5.12, 8.33, 6.26], "O70": [9.31, 9.15, 8.58], "O71": [6.15, 7.63, 8.66], "O72": [2.7, 3.19, 10.94], "Si73": [8.33, 0.85, 11.11], "Si74": [0.28, 6.41, 10.38], "Si75": [0.06, 3.68, 2.53], "Si76": [4.47, 9.85, 2.3], "Si77": [10.8, 6.07, 4.03], "Si78": [5.82, 8.86, 7.63], "Si79": [11.47, 8.79, 0.22], "Si80": [9.37, 1.3, 7.03], "Si81": [6.67, 1.8, 6.49], "Si82": [3.46, 10.57, 8.91], "Si83": [10.33, 3.1, 11.4], "Si84": [8.88, 9.63, 10.06], "Si85": [6.84, 7.34, 10.1], "Si86": [11.11, 3.1, 8.43], "Si87": [3.4, 1.83, 0.23], "Si88": [8.82, 9.66, 7.13], "Si89": [2.02, 8.8, 7.04], "Si90": [7.33, 9.98, 1.93], "Si91": [4.92, 5.55, 3.63], "Si92": [2.36, 10.31, 0.25], "Si93": [4.12, 8.26, 4.99], "Si94": [10.93, 7.91, 6.2], "Si95": [4.49, 1.52, 2.82], "Si96": [7.23, 0.81, 3.68], "Si97": [7.3, 4.45, 5.26], "Si98": [9.41, 2.56, 4.17], "Si99": [9.04, 5.75, 11.09], "Si100": [2.69, 3.24, 3.97], "Si101": [2.24, 6.15, 8.3], "Si102": [2.64, 4.81, 10.9], "Si103": [4.38, 2.0, 8.19], "Si104": [9.36, 7.51, 1.93], "Si105": [5.25, 5.38, 0.51], "Si106": [9.77, 5.28, 6.65], "Si107": [2.07, 3.68, 6.87], "V108": [5.88, 2.74, 10.65]}}, "gap_in_hse06_ev": 7.51, "gap_in_r2scan_ev": 6.36, "levels": [{"charges": "+1/0", "above_valence_edge_in_hse06_ev": 2.52, "below_conduction_edge_in_hse06_ev": 4.99, "above_valence_edge_in_r2scan_ev": 2.13}, {"charges": "0/−1", "above_valence_edge_in_hse06_ev": 4.7, "below_conduction_edge_in_hse06_ev": 2.81, "above_valence_edge_in_r2scan_ev": 4.14}, {"charges": "−1/−2", "above_valence_edge_in_hse06_ev": 7.49, "below_conduction_edge_in_hse06_ev": 0.02, "above_valence_edge_in_r2scan_ev": 6.7}], "vertical_levels": [{"from_charge": "+1", "to_charge": "0", "above_valence_edge_in_hse06_ev": 3.8, "below_conduction_edge_in_hse06_ev": 3.71}, {"from_charge": "0", "to_charge": "+1", "above_valence_edge_in_hse06_ev": 1.28, "below_conduction_edge_in_hse06_ev": 6.23}, {"from_charge": "0", "to_charge": "−1", "above_valence_edge_in_hse06_ev": 6.03, "below_conduction_edge_in_hse06_ev": 1.48}, {"from_charge": "−1", "to_charge": "0", "above_valence_edge_in_hse06_ev": 3.42, "below_conduction_edge_in_hse06_ev": 4.09}, {"from_charge": "−2", "to_charge": "−1", "above_valence_edge_in_hse06_ev": 5.47, "below_conduction_edge_in_hse06_ev": 2.05}], "u_by_charge_in_hse06_ev": {"0": 2.18, "−1": 2.78}, "states_in_hse06": [{"charge": "+1", "unpaired_electrons": 0, "lowest_of_the_charges_tried_at_fermi_levels": "below 2.52 eV", "formation_energy_in_r2scan_ev": -0.42, "correction_included_in_hse06_ev": 0.48, "bonds_of_the_added_V": "O at 1.68, O at 1.68, O at 1.70, O at 1.73 Å", "unpaired_electrons_tried_in_either_method": [0], "starts": {"HSE06": 1, "r²SCAN": 7}, "largest_force_ev_per_angstrom": 0.025, "relaxed_positions_of_atoms_that_moved_over_0.15_angstrom": {"O23": [4.09, 6.8, 4.36], "O44": [5.41, 5.79, 2.14], "Si105": [5.19, 5.55, 0.57]}}, {"charge": "0", "unpaired_electrons": 1, "carriers": "on or beside the defect", "lowest_of_the_charges_tried_at_fermi_levels": "above 2.52 eV and below 4.70 eV", "formation_energy_in_r2scan_ev": 1.71, "bonds_of_the_added_V": "O at 1.75, O at 1.76, O at 1.77, O at 1.80 Å", "atoms_with_most_spin": [{"atom": "V108", "spin": 0.92}], "unpaired_electrons_tried_in_either_method": [1], "starts": {"HSE06": 1, "r²SCAN": 10}, "largest_force_ev_per_angstrom": 0.033, "relaxed_positions_of_atoms_that_moved_over_0.15_angstrom": {"O16": [5.76, 6.99, 11.28], "O23": [4.04, 6.74, 4.5], "O26": [4.24, -0.06, 2.53], "O44": [5.35, 5.93, 2.19], "O51": [5.92, 4.36, 11.7], "O68": [4.55, 9.06, 3.73], "Si105": [5.21, 5.58, 0.61], "V108": [5.94, 2.91, 10.64]}}, {"charge": "−1", "unpaired_electrons": 2, "carriers": "on or beside the defect", "lowest_of_the_charges_tried_at_fermi_levels": "above 4.70 eV and below 7.49 eV", "formation_energy_in_r2scan_ev": 5.85, "correction_included_in_hse06_ev": 0.35, "bonds_of_the_added_V": "O at 1.82, O at 1.86, O at 1.90, O at 1.90 Å", "atoms_with_most_spin": [{"atom": "V108", "spin": 1.81}], "unpaired_electrons_tried_in_either_method": [0, 2], "starts": {"HSE06": 1, "r²SCAN": 16}, "largest_force_ev_per_angstrom": 0.021, "relaxed_positions_of_atoms_that_moved_over_0.15_angstrom": {"O2": [4.87, 1.48, 11.18], "O3": [5.87, 9.6, 1.49], "O6": [8.28, 8.65, 2.1], "O16": [5.74, 7.07, 11.28], "O18": [7.52, 1.93, 10.71], "O19": [3.62, 5.44, 0.39], "O23": [4.06, 6.72, 4.58], "O25": [9.89, 1.55, 11.57], "O26": [4.23, -0.08, 2.61], "O28": [1.77, 3.49, 5.23], "O30": [3.28, 2.89, 7.26], "O35": [10.27, 9.34, 10.98], "O42": [8.72, 11.17, 10.06], "O44": [5.28, 6.07, 2.19], "O51": [5.97, 4.48, 11.78], "O52": [2.68, 8.78, 5.54], "O54": [0.66, 7.78, 11.1], "O60": [8.08, 11.04, 0.97], "O67": [5.19, 3.03, 9.01], "O68": [4.56, 9.01, 3.7], "Si73": [8.5, 0.79, 11.14], "Si105": [5.21, 5.64, 0.62], "V108": [6.0, 2.93, 10.68]}}, {"charge": "−2", "unpaired_electrons": 3, "carriers": "on or beside the defect", "lowest_of_the_charges_tried_at_fermi_levels": "above 7.49 eV", "formation_energy_in_r2scan_ev": 12.56, "correction_included_in_hse06_ev": 1.43, "bonds_of_the_added_V": "O at 1.97, O at 2.04, O at 2.08, O at 2.09 Å", "atoms_with_most_spin": [{"atom": "V108", "spin": 2.74}], "unpaired_electrons_tried_in_either_method": [1, 3], "starts": {"HSE06": 1, "r²SCAN": 15}, "largest_force_ev_per_angstrom": 0.04, "relaxed_positions_of_atoms_that_moved_over_0.15_angstrom": {"O1": [4.3, 2.2, 1.19], "O2": [4.45, 2.28, 10.14], "O3": [5.98, 9.52, 1.58], "O4": [7.19, 10.63, 3.6], "O5": [0.79, 3.13, 7.66], "O6": [8.36, 8.66, 2.28], "O10": [3.34, 9.47, 1.2], "O12": [1.13, 5.58, 11.32], "O16": [5.67, 7.21, 11.21], "O18": [7.07, 1.84, 11.3], "O19": [3.67, 5.46, 0.41], "O21": [9.37, 11.19, 6.74], "O22": [2.68, 0.52, 0.0], "O23": [4.14, 6.69, 4.61], "O28": [2.11, 3.29, 5.32], "O30": [3.38, 3.0, 7.69], "O35": [10.19, 9.66, 11.05], "O39": [6.19, 1.66, 3.01], "O41": [2.84, 9.94, 10.24], "O42": [8.43, 11.33, 10.19], "O44": [5.26, 6.26, 2.18], "O46": [3.39, 0.69, 8.76], "O48": [8.74, 1.25, 3.49], "O49": [3.85, 4.45, 3.55], "O51": [6.17, 4.7, 11.84], "O54": [0.51, 8.04, 10.83], "O59": [6.32, 5.35, 4.32], "O60": [8.19, 11.01, 1.17], "O62": [6.99, 0.98, 5.45], "O65": [5.12, 1.08, 7.07], "O66": [3.65, 1.92, 3.75], "O67": [5.89, 2.79, 8.35], "O68": [4.42, 9.02, 3.66], "O69": [5.13, 8.49, 6.23], "O70": [9.36, 9.37, 8.61], "O72": [2.42, 3.36, 11.23], "Si73": [8.28, 0.88, 11.36], "Si81": [6.48, 1.97, 6.83], "Si84": [8.9, 9.8, 10.1], "Si85": [6.81, 7.5, 10.11], "Si87": [3.47, 1.94, -0.17], "Si90": [7.45, 9.98, 2.14], "Si95": [4.66, 1.46, 2.57], "Si96": [7.23, 0.78, 3.91], "Si100": [2.8, 3.27, 3.87], "Si102": [2.59, 4.95, 11.02], "Si103": [4.43, 1.94, 8.37], "Si105": [5.26, 5.76, 0.61], "V108": [6.24, 3.34, 10.33]}}], "notes_on_the_results": {"warnings": ["HSE06 often shares a hole between two O in silica, as at five of our six sites of Al there, where spin resonance finds it on one."]}}